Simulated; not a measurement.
{"formula": "CaLaSb4", "space_group": "Cmmm", "property": "electric field gradients and quadrupole couplings", "method": {"name": "r²SCAN+rVV10", "program": "dft", "known_error": "In our tests on 74 crystals, 83 quadrupole couplings of various elements lay typically 10% from the measured ones, and within 25% four times in five, though small ones can be far off."}, "notes": ["The gradients are for atoms at rest. Vzz is the tensor's principal value of largest size. A coupling is the size of eQVzz/h, for the isotope's tabulated quadrupole moment Q (Stone, IAEA, INDC(NDS)-0833, 2021).", "Spin–orbit coupling is left out, which can move the gradients at and beside Sb. In our tests it moved some heavy elements' by next to nothing, and Bi's in Bi₂Se₃ by over half."], "caution": "Some of these results are doubtful; see the notes after them.", "values": {"sites": {"Ca": {"Vzz_1e21_V_per_m2": -1.61, "asymmetry": 0.09, "isotope": "43Ca", "quadrupole_coupling_size_MHz": 1.58, "highest_NQR_line_MHz": 0.339}, "La": {"Vzz_1e21_V_per_m2": -7.56, "asymmetry": 0.01, "isotope": "139La", "quadrupole_coupling_size_MHz": 37.7, "highest_NQR_line_MHz": 8.07}, "Sb": {"Vzz_1e21_V_per_m2": -41.4, "asymmetry": 0.05, "Vzz_axis": "along b", "isotope": "121Sb", "quadrupole_coupling_size_MHz": 543, "highest_NQR_line_MHz": 163}}}, "structure": {"cell": {"a": 6.339, "b": 9.657, "c": 6.412}, "sites": [["Ca", "2a", 0, 0, 0], ["La", "2c", 0.5, 0, 0.5], ["Sb", "8m", 0.25, 0.25, 0.239]], "relaxed_in": "r²SCAN+rVV10", "starting_structure": "a calculated one from the Alexandria database"}, "ground_state": {"method": "r²SCAN+rVV10", "program": "dft", "energy_above_hull_meV_per_atom": 107, "magnetic_order": "none"}, "notes_on_the_results": {"notes": ["Among the atoms of Sb, Vzz lies along 2 different directions.", "By Löwdin's projections, Sb's p orbital along the axis of Vzz holds 1.49 electrons, and the two across it 1.03 each on average. These counts move charge from anions to cations, so they compare only between sites with like neighbours, and to about 0.03 electron. In our tests such counts followed large changes of a gradient, but not always those of about 10%.", "At Ca and La, a coarser mesh of k-points may change the gradient by up to a quarter, or by 0.04 × 10²¹ V/m² where it is small."]}, "run_times": {"this_property": ["r²SCAN+rVV10 single point with electric field gradients, 2 runs (6 atoms): 9 s (1,024 k-points) and 18 s (1,944 k-points) on 16 vCPUs (AMD EPYC).", "r²SCAN+rVV10 single point (6 atoms, 480 k-points): 27 s on 4 vCPUs (AMD EPYC).", "Together these used 9.0 vCPU-minutes."]}}